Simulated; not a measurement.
{"formula": "ZnGeO3", "space_group": "R-3", "property": "Seebeck coefficient against doping and temperature", "of": {"carriers": "electrons"}, "method": {"name": "Boltzmann equation at a constant relaxation time, on r²SCAN's bands with spin–orbit coupling", "program": "The DFT code and BoltzTraP2 26.3.1", "known_error": "In our only tests with gaps over 1 eV in r²SCAN, on three oxides and TiCoSb, whose gaps reach 2.2 eV, it fell short of all 14 measured coefficients, typically by a third."}, "notes": ["BoltzTraP2 interpolated the bands from 395 k-points that symmetry leaves distinct, and misses further points near the edges by about 2 meV.", "Each mass is that of one parabolic band with as many electrons and the same conductivity or Seebeck coefficient.", "The values without an axis are for grains of all orientations side by side.", "While one sign of carrier conducts, the coefficient depends on how the relaxation time changes with energy, and not on its length. The second set of values has scattering in proportion to the density of states, which in doped crystals missed measurements by more, nearly always falling short, and sometimes had the wrong sign.", "The highest power factor is sought among the dopings of 10¹⁷ to 10²¹ per cm³ that give the coefficient the carriers' own sign, and leave the Fermi level within 0.5 eV of the gap.", "Doping only moves the Fermi level in the static crystal's bands, which is crude at 10²¹ per cm³. Phonon drag and polarons are left out, and whether the crystal can be so doped or so heated isn't calculated.", "The remaining notes are on the crystal's structure and ground state.", "The gap in r²SCAN is typically 20 to 30% too narrow, by our tests."], "caution": "Some of these results are doubtful; see the notes after them.", "values": {"net_doping_per_cm3": [1e+18, 1e+19, 1e+20, 1e+21], "seebeck_coefficient_microvolt_per_K": {"300 K": [-321, -142, -38, null], "600 K": [-411, -220, -74, null], "900 K": [-464, -270, -105, null]}, "seebeck_coefficient_with_scattering_by_density_of_states_microvolt_per_K": {"300 K": [-272, -104, -21, null], "600 K": [-361, -174, -44, null], "900 K": [-413, -221, -67, null]}, "seebeck_coefficient_by_axis_microvolt_per_K": {"a": {"300 K": [-321, -142, -38, null], "600 K": [-411, -220, -74, null], "900 K": [-465, -270, -106, null]}, "c": {"300 K": [-321, -141, -38, null], "600 K": [-410, -219, -73, null], "900 K": [-464, -270, -105, null]}}, "conductivity_over_relaxation_time_1e18_per_ohm_m_s": {"300 K": [0.11, 1.0, 9.5, null], "600 K": [0.1, 1.0, 9.4, null], "900 K": [0.099, 0.99, 9.2, null]}, "conductivity_over_relaxation_time_by_axis_1e18_per_ohm_m_s": {"a": {"300 K": [0.11, 1.1, 9.6, null], "600 K": [0.1, 1.0, 9.5, null], "900 K": [0.1, 1.0, 9.3, null]}, "c": {"300 K": [0.1, 1.0, 9.2, null], "600 K": [0.1, 0.99, 9.1, null], "900 K": [0.097, 0.96, 8.9, null]}}, "fermi_level_above_the_conduction_band_bottom_eV": {"300 K": [-0.03, 0.05, 0.28, null], "600 K": [-0.12, 0.02, 0.27, null], "900 K": [-0.22, -0.03, 0.26, null]}, "conductivity_mass_in_electron_masses": {"300 K": [0.27, 0.27, 0.3, null], "600 K": [0.27, 0.28, 0.3, null], "900 K": [0.28, 0.29, 0.31, null]}, "seebeck_mass_in_electron_masses": {"300 K": [0.26, 0.26, 0.27, null], "600 K": [0.26, 0.26, 0.27, null], "900 K": [0.27, 0.27, 0.28, null]}, "highest_power_factor_over_relaxation_time_1e10_W_per_m_K2_s": {"300 K": 2.1, "600 K": 5.8, "900 K": 11}, "doping_at_that_power_factor_per_cm3": {"300 K": 1e+19, "600 K": 3e+19, "900 K": 6e+19}, "seebeck_coefficient_at_that_power_factor_microvolt_per_K": {"300 K": -129, "600 K": -131, "900 K": -135}, "gap_of_these_bands_eV": 3.19}, "structure": {"cell": {"a": 4.966, "c": 13.853}, "sites": [["Zn", "6c", 0, 0, 0.1326], ["Ge", "6c", 0, 0, 0.3437], ["O", "18f", 0.015, 0.3766, 0.9237]], "relaxed_in": "r²SCAN", "starting_structure": "a calculated one from the Materials Project"}, "ground_state": {"method": "r²SCAN", "program": "dft", "energy_above_hull_meV_per_atom": 16, "magnetic_order": "none"}, "notes_on_the_results": {"notes": ["The bands have a gap of 3.19 eV, against a gap of 3.19 eV without spin–orbit coupling.", "Within 0.3 eV of their bottom, the conduction bands have minima at Γ (one valley).", "A null Seebeck coefficient at one doping is where the Fermi level would lie over 0.5 eV beyond the gap, which wasn't calculated.", "The remaining notes are on the crystal's structure and ground state.", "Learned potentials relaxed some other structures of this formula and put them higher, and DFT didn't calculate them, so one may still be lower."]}, "run_times": {"this_property": ["r²SCAN+SOC single point with band energies, 3 runs (10 atoms, 98 k-points): from 13 s (bands at 60 k-points) to 61 s (bands at 301 k-points) on 16 vCPUs (AMD EPYC), summing to 88 s.", "BoltzTraP2, band interpolation and Boltzmann transport (10 atoms, 10 bands, 395 irreducible k-points): 14 s on 4 vCPUs (AMD EPYC).", "BoltzTraP2, band interpolation and search for valleys (10 atoms, 10 bands, 395 irreducible k-points): 8 s on 4 vCPUs (AMD EPYC).", "Together these used 25 vCPU-minutes."]}}